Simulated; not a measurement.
{"formula": "C6H14CuO8", "space_group": "P2_1/c", "property": "relaxed structure and formation energy", "method": {"name": "r²SCAN+rVV10", "program": "dft", "known_error": "On molecular and organic crystals with hydrogen in our tests, none with a Hubbard U, it put 14 formation energies 0.1 eV per atom below their measured enthalpies, and made volumes 5% too small, on average. Its competing phases and elements may have used any of our builds. Put on one zero, their energies agreed within 0.13 meV per atom in nine of ten, but about one magnetic run in fifty ended in another state."}, "notes": ["The hull is built from a list of measured and predicted phases of these elements, in the same method. Most of those were relaxed by a learned potential and then loosely by DFT, which in a few left the potential's cell as it was.", "In our tests the cohesive energies of 22 transition metals missed by 0.4 eV per atom on average, and a compound carries its elements' errors in proportion.", "The formation energy leaves out zero-point energy, which matters with so much hydrogen.", "The cohesive energy is relative to free atoms, and not to free molecules.", "An organic compound can lie far above the hull and still keep, since its bonds change only over high barriers.", "The groups are judged by their atoms' distances, and leave out bonds to metals.", "A label such as H1 counts that element's sites, in the structure's order.", "The formation energy is relative to fcc Cu, H₂ molecules, graphite and O₂ molecules.", "Our list of phases has no other structure of this formula, so none was compared.", "r²SCAN binds monovalent Cu in oxides too weakly against divalent Cu and the metal, by about 0.1 eV for each Cu atom in our test against measurement. So it makes Cu₂O unstable against CuO and Cu, though the real one is stable.", "Without a U, the gap in r²SCAN+rVV10 of a compound with moments on an open d shell can be several times too narrow.", "r²SCAN+rVV10 can choose the wrong magnetic order, or give one to a crystal that really has none."], "caution": "Some of these results are doubtful; see the notes after them.", "structure": {"cell": {"a": 6.817, "b": 9.534, "c": 9.388, "beta": 130.49}, "sites": [["Cu", "2a", 0, 0, 0], ["H", "4e", 0.0642, 0.1019, 0.4329], ["H", "4e", 0.1357, 0.2103, 0.728], ["H", "4e", 0.2549, 0.5549, 0.0331], ["H", "4e", 0.301, 0.0505, 0.7777], ["H", "4e", 0.2861, 0.7176, 0.699], ["H", "4e", 0.3006, 0.6945, 0.5351], ["H", "4e", 0.3342, 0.0779, 0.4449], ["C", "4e", 0.1764, 0.0252, 0.4249], ["C", "4e", 0.1943, 0.1118, 0.8066], ["C", "4e", 0.3743, 0.1446, 0.0141], ["O", "4e", 0.0211, 0.5366, 0.7439], ["O", "4e", 0.1943, 0.6814, 0.5712], ["O", "4e", 0.314, 0.1084, 0.111], ["O", "4e", 0.4198, 0.7078, 0.4182]], "relaxed_in": "r²SCAN+rVV10", "before_relaxation": {"source": "a measured one from the Crystallography Open Database", "space_group": "P2_1/c", "cell": {"a": 6.955, "b": 10.123, "c": 9.439, "beta": 130.49}, "sites": [["Cu", "2a", 0, 0, 0], ["H", "4e", 0.0708, 0.0848, 0.4198], ["H", "4e", 0.1263, 0.1868, 0.7392], ["H", "4e", 0.2471, 0.5397, 0.0072], ["H", "4e", 0.2769, 0.0548, 0.7872], ["H", "4e", 0.286, 0.711, 0.672], ["H", "4e", 0.2907, 0.694, 0.536], ["H", "4e", 0.3059, 0.0772, 0.4314], ["C", "4e", 0.1737, 0.027, 0.4126], ["C", "4e", 0.1855, 0.1067, 0.8131], ["C", "4e", 0.3601, 0.1417, 0.0188], ["O", "4e", 0.0227, 0.5336, 0.7351], ["O", "4e", 0.2111, 0.6777, 0.5696], ["O", "4e", 0.2988, 0.1063, 0.1134], ["O", "4e", 0.4442, 0.7037, 0.4163]]}}, "values": {"formation_energy_eV_per_atom": -0.665, "energy_above_hull_meV_per_atom": 179, "cohesive_energy_eV_per_atom": 4.32, "band_gap_eV": 1.39, "gap_is_direct": false, "least_direct_gap_eV": 1.41, "density_g_per_cm3": 1.99, "volume_Å3_per_atom": 8.0, "magnetic_order": "ferromagnetic", "kind_of_order_is_decided_in_this_method": false, "net_moment_μB_per_formula_unit": 1.0, "covalent_groups_of_non_metals_per_formula_unit": {"C3H5O3": 2, "H2O": 2}, "dimensions_of_bonding": 0, "is_polar": false, "nearest_neighbours_Å": {"H–O": 0.99, "H–C": 1.09, "C–O": 1.26, "Cu–O": 1.96}, "neighbours": {"Cu": "6 O (2 at 1.96, 2 at 2.01 and 2 at 2.23 Å) [CuO₆ octahedron, uneven bonds, angles 77 to 103°]", "H1, H2, H3, H4 and H7": "1 C at 1.09 to 1.10 Å", "H5": "1 O at 0.99 Å, facing 1 O at 1.77 Å (O–H···O 174°)", "H6": "1 O at 0.99 Å, facing 1 O at 1.74 Å (O–H···O 166°)", "C1": "3 H (2 at 1.09 and 1 at 1.10 Å) and 1 O at 1.42 Å", "C2": "2 H at 1.10 Å (107° apart), 1 O at 1.41 Å and 1 C at 1.51 Å (O–C–C 110°)", "C3": "2 O at 1.26 and 1.27 Å (123° apart) and 1 C at 1.51 Å", "O1": "2 C at 1.41 and 1.42 Å (115° apart) and 1 Cu at 2.23 Å", "O2": "2 H at 0.99 Å (110° apart) and 1 Cu at 2.01 Å", "O3": "1 C at 1.27 Å and 1 Cu at 1.96 Å (C–O–Cu 121°)", "O4": "1 C at 1.26 Å"}, "lowest_mixture_of_other_formulas": [{"formula": "H2O", "space_group": "R-3", "share_of_atoms": 0.724, "formation_energy_eV_per_atom": -1.067, "structure_is_from": "the Materials Project"}, {"formula": "C", "share_of_atoms": 0.19}, {"formula": "CO2", "space_group": "Pa-3", "share_of_atoms": 0.052, "formation_energy_eV_per_atom": -1.384, "structure_is_from": "the Materials Project"}, {"formula": "Cu", "share_of_atoms": 0.035}], "energy_above_that_mixture_meV_per_atom": 179}, "measured": ["Measured at 292 K: a = 6.955 Å, b = 10.123 Å, c = 9.439 Å and β = 130.49° (Zhu et al., Zeitschrift für Kristallographie - New Crystal Structures 218, 315, 2003; COD 8100378). The relaxed volume is 8.2% smaller. In the measured cell, the relaxed fractional coordinates put every atom but H within 0.19 Å of its measured place, and every H within 0.29 Å. A measured place of H is often rough, above all where it was found with X-rays, which hardly see H and put it too near the atom that it is bonded to.", "Measured: volume 8.71 Å³/atom (292 K, diffraction)."], "notes_on_the_results": {"notes": ["DFT reaches this structure both by itself and after a learned potential has taken the relaxation's first steps. No distortion of lower symmetry was looked for, except any that an order of spins or orbitals brings, so the crystal may be unstable against one.", "Another state ties with parallel spins, which are shown by convention.", "The lowest orders that were compared lie within 1 meV per magnetic atom of each other, so in this method the crystal would order only below about 10 K, if at all, unless other pairs of spins couple more strongly.", "Its volume ends 8% smaller than in the measured structure from which it began. The calculation leaves out thermal and zero-point expansion.", "The strongest bonds, judged by their lengths, form separate CuH₁₄C₆O₈ groups, and the shortest contact between those is H–O at 1.74 Å. Between atoms other than H it is O–O at 2.71 Å.", "The relaxed crystal is itself among the listed phases, and the Materials Project or the COD lists a sample in its space group.", "The magnetic order is undecided, since the lowest states are too close to rank with confidence.", "The gap depends on the order: in r²SCAN+rVV10 and on the same k-points, another state, with opposed spins and no net moment, has a gap that is 0.12 eV wider.", "The band gap is indirect, from the zone-boundary point k = (0.5, 0.5, −0.5) to the zone-boundary point k = (0.5, 0, 0). Both edges of the gap belong to the minority spin. The least direct gap within one spin lies at the zone-boundary point k = (0.5, 0, 0). Here k is in the reciprocal axes of the conventional cell."]}, "run_times": {"relaxation_and_ground_state": ["The learned potential PET-MAD, first guess at the structure, which DFT may not use (58 atoms): 33 s on 4 vCPUs (AMD EPYC).", "r²SCAN+rVV10 single point, 15 runs: from 9 s (58 atoms, 12 k-points, light settings) to 37 s (116 atoms, 8 k-points, spin-polarised, light settings) on 16 vCPUs (Intel Xeon), summing to 4.5 min.", "r²SCAN+rVV10 relaxation, 6 runs (spin-polarised): from 38 s (58 atoms, 96 k-points, 2 steps) to 1.7 min (116 atoms, 48 k-points, 2 steps) on 16 vCPUs (Intel Xeon), summing to 6.5 min.", "r²SCAN+rVV10 single point with band energies, 2 runs (58 atoms, 96 k-points, spin-polarised): 68 s (bands at 10 k-points) and 2.3 min (bands at 66 k-points) on 16 vCPUs (Intel Xeon).", "Together these used 3.9 vCPU-hours."]}}